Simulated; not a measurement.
{"formula": "Cu2TiSe3", "space_group": "C2/m", "property": "orbital make-up of the electronic states", "method": {"name": "r²SCAN, with Löwdin's projections of the states", "program": "our DFT code", "known_error": "In our tests on 61 crystals, our DFT code and VASP agreed within 0.05 eV on a centre and 1 point on a share nine times in ten, but another choice of orbitals often changes a share by 10 to 60% of itself, and typically moves a centre by 0.1 eV, or by 0.3 for an early metal's d and 0.7 for a metal's p."}, "notes": ["Our DFT code projects the states on free atoms' orbitals, made orthogonal by Löwdin's method, and our own script averages over energy, so counts and shares are approximate.", "A shell's centre is the mean energy of the middle 80% of its filled states, over all its element's atoms, and its marks are the means around their 10% and 90% points. Its count includes its share of the bonds, so a formally empty shell has one too.", "Energies are from the valence-band top, and states are counted down to −12 eV, or −17 for Ti 3d and Se 4p. A shell may have gaps between its marks, so its centre is a mean and needn't be a level. Weight in a distant band can pull a mark far out, and the centre too.", "The shares of the highest filled and the lowest empty state are means over any states that are degenerate with them. Those within 0.3 eV can differ, since a flatter band nearby can outweigh that state.", "The rest of the states lies in shells that aren't named, such as most elements' outer s, or in no orbital, as between the atoms. Most metals' empty p shells aren't projected on, so their neighbours' counts and shares take in part of that weight.", "These states are calculated without spin–orbit coupling, which would split Se 4p.", "The remaining notes are on the crystal's structure and ground state.", "r²SCAN puts Cu's and Ag's filled d levels too high, so such a compound's gap is typically 0.6 to 1.1 eV too narrow, and can close."], "values": {"filled_shells": {"Cu 3d": {"electrons_per_atom": 9.7, "centre_eV": -2.63, "lower_mark_eV": -4.1, "upper_mark_eV": -1.3}, "Ti 3d": {"electrons_per_atom": 2.7, "centre_eV": -2.65, "lower_mark_eV": -6.8, "upper_mark_eV": -0.8}, "Se 4p": {"electrons_per_atom": 4.7, "centre_eV": -3.5, "lower_mark_eV": -5.6, "upper_mark_eV": -1.0}}, "shares_within_0.3_eV_of_the_valence_band_top_percent": {"Se 4p": 52, "Cu 3d": 30, "Ti 3d": 15, "the rest": 3}, "shares_within_0.3_eV_of_the_conduction_band_bottom_percent": {"Ti 3d": 76, "Se 4p": 11, "Cu 3d": 5, "the rest": 7}, "shares_of_the_highest_filled_state_percent": {"Se 4p": 55, "Ti 3d": 23, "Cu 3d": 21, "the rest": 1}, "shares_of_the_lowest_empty_state_percent": {"Ti 3d": 80, "Se 4p": 9, "Cu 3d": 4, "the rest": 8}}, "structure": {"cell": {"a": 18.724, "b": 3.758, "c": 6.691, "beta": 95.09}, "sites": [["Cu", "4i", 0.0418, 0, 0.1635], ["Cu", "4i", 0.2898, 0, 0.5626], ["Ti", "4i", 0.3532, 0, 0.9427], ["Se", "4i", 0.0901, 0, 0.8431], ["Se", "4i", 0.2448, 0, 0.2107], ["Se", "4i", 0.4172, 0, 0.6409]], "relaxed_in": "r²SCAN", "starting_structure": "a calculated one, made by putting other elements into a structure from the Materials Project or the Crystallography Open Database and relaxing it with the learned potential PET-OMat"}, "ground_state": {"method": "r²SCAN", "program": "our DFT code", "energy_above_hull_meV_per_atom": 0, "magnetic_order": "none"}, "run_times": {"this_property": ["Our DFT code, r²SCAN single point with density of states (12 atoms, 320 k-points, 2,025-point k-mesh for the density of states): 78 s on 16 vCPUs (AMD EPYC)."]}}